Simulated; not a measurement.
{"formula": "Eu2AuGe3", "space_group": "Fmmm", "property": "magnetic moments under pressure", "method": {"name": "r²SCAN, from cells of slightly less and more volume with the shape and atoms relaxed, at 0 K", "program": "dft", "known_error": "In our tests of r²SCAN on three strongly magnetic metals, the net moment's fall with pressure was within 12% of the measured one in two of them, but three times too small in YFe₂, and in 29 crystals whose d ln m/d ln V was 1 or more, another meta-GGA found no magnetic order in half, and typically differed by a factor of two in the rest."}, "notes": ["The values leave out spin–orbit coupling.", "The remaining notes are on the crystal's structure and ground state.", "r²SCAN puts Eu's filled 4f levels too high, which narrows the gap of a compound of divalent Eu or closes it, and its volume can be 5% too small.", "r²SCAN can choose the wrong magnetic order in a metal."], "caution": "Some of these results are doubtful; see the notes after them.", "values": {"log_moment_slope_with_log_volume": 0.02, "hydrostatic_bulk_modulus_GPa": 59.6}, "structure": {"cell": {"a": 8.589, "b": 8.865, "c": 14.85}, "sites": [["Eu", "8f", 0.25, 0.25, 0.25], ["Eu", "8h", 0, 0.2466, 0], ["Au", "8i", 0, 0, 0.3335], ["Ge", "8i", 0, 0, 0.1648], ["Ge", "16n", 0.2483, 0, 0.0824]], "relaxed_in": "r²SCAN", "starting_structure": "a measured one from the Crystallography Open Database"}, "ground_state": {"method": "r²SCAN", "program": "dft", "energy_above_hull_meV_per_atom": 0, "magnetic_order": "ferromagnetic", "kind_of_order_is_decided_in_this_method": false}, "notes_on_the_results": {"notes": ["With 2% less and more volume (steps of 0.02 in ln V), and the shape and atoms relaxed, in the same magnetic order, the pressure changes by +1.24 and −1.14 GPa, which is a bulk modulus of 59.6 GPa. Each 1% of volume changes a by 0.22%, b by 0.56% and c by 0.22%.", "The integral of the spin density's size, which is 2.37 μB per atom, changes by −0.04% when squeezed and by +0.04% when stretched, so d ln m/d ln V is 0.02. The net moment changes by −0.002 and +0.002 μB per formula unit.", "Its elastic constants didn't settle whether the structure is mechanically stable, and these results are for it with its symmetry kept.", "The remaining notes are on the crystal's structure and ground state.", "The magnetic order is undecided, since the lowest states are too close to rank with confidence.", "Spin–orbit coupling takes the ground state's density of states at the Fermi level from 0.43 to 0.91 per eV per atom. So large a change may come from a sharp peak, and is then unreliable."]}, "run_times": {"this_property": ["r²SCAN relaxation in a fixed cell, 6 runs (12 atoms, 360 k-points, spin-polarised): from 39 s (1 step) to 79 s (4 steps) on 16 vCPUs (AMD EPYC), summing to 5.7 min."]}}